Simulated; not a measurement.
{"formula": "Sr5V3O12F", "space_group": "P6_3/m", "property": "point defect", "of": {"defect": "Cl on O's site", "site": ["O", "12i", 0.0918, 0.3411, 0.5675]}, "method": {"name": "HSE06 supercell at one k-point, with the atoms held where r²SCAN left them after a search in PBEsol, and corrected for its size", "program": "VASP 6.6.1, with our DFT code for the band gap and the permittivities, and pydefect 0.10.1 for the correction"}, "notes": ["Each charge's spin was chosen at a k-point that splits degenerate levels, and in PBEsol unless another came close there, so a higher one may be the true one. Only the nearest neighbours are listed, so longer bonds may be left out.", "In such a compound of V, HSE06's gap may be too wide as well as too narrow, and the levels' depths err with it.", "The remaining notes are on the crystal's structure and ground state.", "In our tests on thirteen oxides of pentavalent V, the gap in r²SCAN was from 13% narrower than the measured one to 30% wider, and more often wider."], "caution": "Some of these results are doubtful; see the notes after them.", "structure": {"cell": {"a": 10.008, "c": 7.43}, "sites": [["Sr", "4f", "1/3", "2/3", 0.0011], ["Sr", "6h", 0.0097, 0.2494, 0.25], ["V", "6h", 0.3991, 0.3678, 0.25], ["O", "6h", 0.1656, 0.6825, 0.25], ["O", "6h", 0.5297, 0.1268, 0.25], ["O", "12i", 0.0918, 0.3411, 0.5675], ["F", "2a", 0, 0, 0.25]], "relaxed_in": "r²SCAN", "starting_structure": "a calculated one from the Materials Project"}, "values": {"host_band_gap_eV": 5.66, "stable_charges": null, "transition_levels": [{"charges": "+1/0", "above_valence_band_eV": 3.31, "below_conduction_band_eV": 2.36}, {"charges": "0/-1", "above_valence_band_eV": null, "below_conduction_band_eV": null}]}, "ground_state": {"method": "r²SCAN", "program": "our DFT code", "energy_above_hull_meV_per_atom": 0, "magnetic_order": "none"}, "notes_on_the_results": {"notes": ["Charges from +1 to −1 were calculated, in a supercell of 84 atoms whose images lie 10.0 Å apart. There, at one mean-value k-point, away from Γ, VASP relaxed 14 defect structures with PBEsol, and then, with r²SCAN, the best at each charge that the defect held. A relaxation stops, often at its first step in the second functional, once it is predicted to gain under 4 meV more in the first or 8 meV in the second, and that gain is counted. One that runs out of steps may have up to 50 meV left. The size correction (after Kumagai and Oba) uses a static permittivity of 8.3 to 10.6 by axis. Of three sites it is on the one that is lowest at a charge of +1, by 0.15 and 0.25 eV in PBEsol. Its other charges were started only there, and on another site its levels may differ.", "VASP then ran HSE06 on three of the defect's structures and on the perfect cell, with the atoms held. Those are the states that were stable in r²SCAN or might become so, and the hybrid hasn't tested any other charge. The valence-band top is the perfect cell's highest level, moved by r²SCAN's step from its k-point to the true top, and the gap of 5.7 eV is HSE06's by our DFT code.", "The study in r²SCAN has these doubts. At a charge of −1, but for the move of the conduction-band bottom to HSE06's, electrons are bound hardly more deeply than in the perfect crystal, if at all, and may lie on the host. So that charge isn't counted. Whether a charge more negative than 0 is stable isn't known, since that turns on an energy that this method can't give. The hybrid ran only on its structures, so a level beside a charge of −1 isn't settled here either.", "As the Fermi level rises through the gap, the defect's charge seems to go from +1 to 0, then −1. (+1/0) lies 3.31 eV above the valence-band top and 2.36 eV below the conduction-band bottom. (0/−1) isn't settled, and came out 4.99 eV above the valence-band top and 0.67 eV below the conduction-band bottom.", "Counting from the valence-band top, the study from r²SCAN's energies, in the same gap, has (+1/0) at 3.65 eV; (0/−1) at 5.01 eV. Not all of that study's levels are settled.", "At a charge of +1, it has 1 V at 2.19 Å and 2 Sr at 2.78 to 2.90 Å, where O had 1 V at 1.70 Å and 2 Sr at 2.52 to 2.64 Å. At a charge of 0, with one unpaired electron and 90% of the atoms' spin on one V, it has 1 V at 2.24 Å and 3 Sr at 2.75 to 3.05 Å, where O had 1 V at 1.70 Å and 3 Sr at 2.52 to 2.97 Å. At a charge of −1, with two unpaired electrons and 90% of the atoms' spin on one V, it has 1 V at 2.55 Å, 4 Sr at 2.70 to 3.52 Å and 3 O at 3.04 to 3.09 Å, where O had 1 V at 1.70 Å, 4 Sr at 2.52 to 3.58 Å and 3 O at 2.71 to 3.08 Å, and lies 0.3 Å off the site.", "At a charge of −1, HSE06 leaves a force of 0.8 eV/Å, net of any in the perfect cell, on an atom, so that state might gain up to some tenths of an eV by relaxing."], "on_the_method": {"known_error": "Twenty donors' levels were 0.13 eV from measured ones on average, but the eight deeper than 0.1 eV were 0.3 off and the worst 1.2."}}, "run_times": {"this_property": ["Our DFT code, r²SCAN single point (42 atoms, 3×3×3 k-mesh): 19 s on 4 vCPUs (AMD EPYC).", "Our DFT code, HSE06 single point with band energies (42 atoms, 12 k-points, bands at 6 k-points): 4.7 min on 16 vCPUs (AMD EPYC).", "Our DFT code, r²SCAN single point with band energies (42 atoms, 36 k-points, bands at 4 k-points): 13 s on 16 vCPUs (AMD EPYC).", "Our DFT code, r²SCAN DFPT Γ-point phonons, permittivity and Born charges with their ground state (42 atoms, 3×3×3 k-mesh, further k-points of its own for the field's response): 3.0 min on 16 vCPUs (AMD EPYC).", "pydefect, finite-size charge corrections, 15 runs: 2 to 3 s each on 4 vCPUs (AMD EPYC), summing to 39 s.", "Its runs, timed or not, include those on the perfect crystal, and the semilocal search for the defect's structures."]}}